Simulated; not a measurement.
{"formula": "Zr4Pd7Ga6", "space_group": "Im-3m", "property": "relaxed structure and formation energy", "method": {"name": "r²SCAN", "program": "dft", "known_error": "On alloys and other crystals with few anions or none in our tests, it missed measured formation enthalpies by 0.05 eV per atom and volumes by 1.5% on average. Its competing phases and elements may have used any of our builds. Put on one zero, their energies agreed within 0.13 meV per atom in nine of ten, but about one magnetic run in fifty ended in another state."}, "notes": ["A learned potential took the relaxation's first steps, and DFT finished it. No distortion of lower symmetry was looked for, except any that an order of spins or orbitals brings, so the crystal may be unstable against one.", "The hull is built from a list of measured and predicted phases of these elements, in the same method. Most of those were relaxed by a learned potential and then loosely by DFT, which in a few left the potential's cell as it was.", "In our tests the cohesive energies of 22 transition metals missed by 0.4 eV per atom on average, and a compound carries its elements' errors in proportion.", "The states at the Fermi level are averaged over about 0.1 eV.", "A label such as Pd1 counts that element's sites, in the structure's order.", "The formation energy is relative to ω-Zr (lower in r²SCAN than its usual form), fcc Pd (ferromagnetic in r²SCAN, unlike the real metal; the moments lower that metal by about 10 meV per Pd atom) and α-Ga.", "Our list of phases has no other structure of this formula, so none was compared."], "values": {"formation_energy_eV_per_atom": -0.733, "energy_above_hull_meV_per_atom": 40, "cohesive_energy_eV_per_atom": 4.76, "band_gap_eV": 0.0, "states_at_fermi_level_per_eV_per_atom": 0.51, "unenhanced_sommerfeld_coefficient_mJ_per_K2_per_mol_of_atoms": 1.21, "density_g_per_cm3": 8.99, "volume_Å3_per_atom": 16.61, "magnetic_order": "none", "dimensions_of_bonding": 3, "is_polar": false, "nearest_neighbours_Å": {"Pd–Ga": 2.58, "Zr–Pd": 2.92}, "neighbours": {"Zr": "6 Pd at 2.92 Å and 6 Ga at 2.97 Å [distorted cuboctahedron]", "Pd1": "6 Ga at 2.59 Å [octahedron]", "Pd2": "4 Ga at 2.58 Å, 4 Pd at 2.92 Å and 4 Zr at 2.92 Å [cuboctahedron]", "Ga": "5 Pd (4 at 2.58 and 1 at 2.59 Å) and 4 Zr at 2.97 Å"}, "shortest_distances_of_other_pairs_Å": {"Ga–Ga": 3.09}, "lowest_mixture_of_other_formulas": [{"formula": "ZrPdGa", "space_group": "P2_1/m", "share_of_atoms": 0.647, "formation_energy_eV_per_atom": -0.814, "structure_is_by_analogy": true}, {"formula": "PdGa", "space_group": "P2_13", "share_of_atoms": 0.275, "formation_energy_eV_per_atom": -0.656, "structure_is_from": "the Materials Project"}, {"formula": "ZrPd3", "space_group": "P6_3/mmc", "share_of_atoms": 0.078, "formation_energy_eV_per_atom": -0.847, "structure_is_from": "the Materials Project"}], "energy_above_that_mixture_meV_per_atom": 40}, "structure": {"cell": {"a": 8.266}, "sites": [["Zr", "8c", 0.25, 0.25, 0.25], ["Pd", "2a", 0, 0, 0], ["Pd", "12d", 0.25, 0, 0.5], ["Ga", "12e", 0.3128, 0, 0]], "relaxed_in": "r²SCAN", "before_relaxation": {"source": "a calculated one from the Alexandria database", "space_group": "Im-3m", "cell": {"a": 8.329}, "sites": [["Zr", "8c", 0.25, 0.25, 0.25], ["Pd", "2a", 0, 0, 0], ["Pd", "12d", 0.25, 0, 0.5], ["Ga", "12e", 0.3117, 0, 0]]}}, "notes_on_the_results": {"notes": ["No lower state came from starting with parallel or opposed spins."]}, "run_times": {"relaxation_and_ground_state": ["The learned potential PET-MAD, first guess at the structure, which DFT may not use (17 atoms): 16 s on 4 vCPUs (AMD EPYC).", "r²SCAN single point, 7 runs (17 atoms): from 12 s (5×5×5 k-mesh, light settings) to 21 s (5×5×5 k-mesh, spin-polarised, light settings) on 4 vCPUs, summing to 1.9 min.", "r²SCAN single point, 3 runs (spin-polarised, light settings): from 9 s (17 atoms, 5×5×5 k-mesh) to 16 s (34 atoms, 54 k-points) on 16 vCPUs (AMD EPYC), summing to 37 s.", "r²SCAN relaxation (17 atoms, 6×6×6 k-mesh, 5 steps): 10 s on 16 vCPUs (Intel Xeon).", "r²SCAN single point with band energies (17 atoms, 6×6×6 k-mesh, bands at 47 k-points): 16 s on 16 vCPUs (Intel Xeon).", "Together these used 25 vCPU-minutes."]}}